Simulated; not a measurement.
{"material": "Fm-3m AcH₂(111) on Pnnm CrB₄(001)", "family": "joints between two conductors", "design": {"substrate": "CrB4", "film": "AcH2", "fit": 1}, "method": "Our DFT code. r²SCAN+rVV10 with PAW at 480 eV and a dipole correction, on two stoichiometric slabs that meet at one interface, in vacuum. Each slab is about 12 Å thick. The learned potential PET-MAD, with D3, thins the strained film, relaxes each slab's far face, and searches the placings of a few stored endings. It moves a magnetic metal, and some other magnets, only as a whole, and those thin as a usual metal does. For up to three pairs of endings, DFT then relaxes up to 6 Å on each side of the interface, with the rest of the film rigid, and the same atoms of each slab alone. The values are those of the pair with the highest work of separation less the cost of its two cuts, which is the potential's less what the bare slabs gain in DFT. The crystals were relaxed once beforehand in VASP's r²SCAN+rVV10, and PET-MAD ranked their faces.", "check_against_measurements": {"summary": "The works were compared with published values for 30 pairs. The 6 pairs of solid elements, whose values rest on estimated surface energies, were 0.27 J/m² off (root mean square), but the 24 of a metal on a carbide, nitride or boride, mostly measured as liquid drops and then raised by 28% (the median by which the solid metals' calculated surface energies exceed their liquids' measured surface tensions), were 1.3 J/m² too high on average, and their differences hardly beat predicting none (1.15 against 1.26 J/m²). The work functions of 41 faces, nearly all of elements, were 0.31 eV off, and 0.11 eV too low on average. Works between other compounds, and the distance, are unchecked. About a fifth of the library was added after this comparison: most of its magnets, ordered alloys and semimetals, every crystal of over 24 atoms, and those with Pr, Nd or a noble gas.", "properties": {"work of separation": {"bar": "missed, with an error in a change of 1.18 J/m², against a bar of 0.45 and 1.44 for predicting no change", "least_change_taken_as_resolved": "1.45 J/m²"}, "contact potential": {"bar": "missed, with an error in a change of 0.41 eV, against a bar of 0.30 and 0.82 for predicting no change", "least_change_taken_as_resolved": "0.45 eV"}}}, "no_result": "In the learned potential PET-MAD the two crystals' atoms mix at once, so the search found no abrupt interface."}